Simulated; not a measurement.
{"step": "SiFN(CH3)2* → SiN(CH3)2* + F*", "face": "Mo₃Si(110)", "about": "Part of a network of reactions for the thermal atomic layer deposition of Mo3Si on itself. The slab was cut from the crystal at rev-vdW-DF2's lattice (a = 4.891 Å), and is 6.7 Å thick, with its lowest 44% of atoms held and Si outermost. In rev-vdW-DF2 it had the lowest surface energy of 15 endings of 5 low-index faces that aren't polar, each in its smallest cell, at chemical potentials midway between those of the film's equilibria with its two neighbouring solids. In rev-vdW-DF2's tests of this slab with Cl, CO and an adatom, a finer k-mesh than the energies' moved an energy of adsorption by up to 0.008 eV (0.5%), a wider cell (where the site was the same) by 0.005 eV (0.3%), and more held layers by 0.05 eV (3.1%), where the percentages are of those energies' mean size.", "method": "Plane-wave PAW DFT in our DFT code. rev-vdW-DF2 made the structures and vibrations, from starts that learned potentials proposed, and r²SCAN+rVV10, optB88-vdW and RPBE are single points on those structures. optB88-vdW is close kin to rev-vdW-DF2, so their agreement shows little, and RPBE has no dispersion, so it binds large fragments too weakly. A star marks what is adsorbed. Each fragment is alone in its cell on a clean face, where a film that grows is crowded and rough. Energies are electronic, with no zero-point energy unless they say so. The slab is Mo48Si24, with its lowest 32 atoms held, in a cell of 1.35 nm² by 25 Å, with a dipole correction. Its k-mesh is 2×2 shifted for structures and 3×3 shifted for energies, which are extrapolated from a Gaussian smearing of 0.2 eV. Each energy had a search for lower electronic states. rev-vdW-DF2's also tested for a magnet, and the other methods have spin only where it found one. Wavenumbers are with the slab held still, so by the reduced mass the stretch of a bond to one of its atoms is too low, by up to about half where that atom is much the lighter. Reactants and products are each at their lowest found, and apart, from runs that aren't among those timed here. Atoms count as bonded within 1.22 times the sum of their covalent radii plus 0.1 Å, and hollows of different stacking aren't told apart.", "search": "The learned potential PET-MAD began 18 scans and 40 guesses with the bonds half made, and refined the lowest, which it also tried at 24 other places. Another learned potential climbed from 32 copies of the lowest tops. DFT tried 3 of the lowest paths, and a lower one may exist. Moves between sites and conformers are taken to be faster than the step. One calculator jumped between all these structures, which is the likely cause of any warning on its trajectory's energy.", "known_errors": ["Against 15 barriers of small molecules on Ru, Rh, Ir and NiAl, derived from measurements (three are those of functionals that match molecular beams, one of them RPBE), the mean absolute error was 0.41 eV (46% of the mean size) in rev-vdW-DF2, 0.50 (55%) in r²SCAN+rVV10, 0.35 (39%) in optB88-vdW and 0.16 (18%) in RPBE. On average rev-vdW-DF2 put the 7 from the gas 0.56 eV (77%) too low, the 5 splittings on the surface 0.29 eV (31%) too low and the 3 recombinations 0.28 eV (22%) too high. In rev-vdW-DF2, 29 differences between them of over 0.2 eV (0.87 on average) were 58% off, and 86% had the right sign. So rev-vdW-DF2 missed our pass mark (0.2 eV and 25%, with differences under 50% off and 85% right in sign). RPBE met it. Trends between faces are barely tested. No measured case had a halogen, a precursor or a large ligand, or was on Mo or a silicide.", "A random 162 steps were searched again on PET-MAD alone, about three times as hard and from another seed. In rev-vdW-DF2 its top was over 0.1 eV lower (about 14% of a typical barrier) in 24, and that much higher in 11. Only 10 of the lower ones were converged saddles that lead to the products, and those were at most 0.5 eV lower.", "As a test of the program alone, VASP made r²SCAN+rVV10 single points on the same structures for 1099 steps of smaller fragments without spin. Its barriers differed from our DFT code's by a mean 0.004 eV (0.6% of their mean size), and by at most 0.03."], "outcome": "The top is a saddle that was converged on DFT's forces, with a negative curvature along its mode. DFT relaxations from its two sides gave the structures before and after it. Those could stop at 0.05 eV/Å, so either may be a shelf and no true minimum.", "top_above_the_reactants_eV": {"rev-vdW-DF2": 0.76, "r²SCAN+rVV10": 0.79, "optB88-vdW": 0.88, "RPBE": 0.85, "range": "0.12 eV, 15% of their mean size (0.12 eV without RPBE)"}, "reaction_energy_eV": {"rev-vdW-DF2": 0.38, "r²SCAN+rVV10": 0.46, "optB88-vdW": 0.46, "RPBE": 0.33, "range": "0.13 eV, 32% of their mean size (0.08 eV without RPBE)", "signs": "agree"}, "rates": {"about": "By transition-state theory, at kT/h over the highest in free energy of the top and the two sides, with no tunnelling, diffusion or count of equivalent paths. Where two fragments meet, a constant is per site, and is to be multiplied by both coverages. The adsorbate's atoms vibrate harmonically on a rigid slab, with imaginary modes and those under 50 cm⁻¹ raised to that, which understates the entropy of what is loosely bound.", "°C": [200, 300, 400], "forward": {"rev-vdW-DF2_zero_point_change_to_the_top_eV": -0.04, "rev-vdW-DF2_prefactor_over_the_top_at_300_°C_per_s": "5.4e+12", "log10_rate_constant_per_s": {"rev-vdW-DF2": [5.0, 6.4, 7.4], "r²SCAN+rVV10": [4.7, 6.1, 7.1], "optB88-vdW": [3.7, 5.3, 6.5], "RPBE": [4.1, 5.6, 6.7], "range": [1.3, 1.1, 0.9], "range_without_RPBE": [1.3, 1.1, 0.9]}}, "backward": {"rev-vdW-DF2_zero_point_change_to_the_top_eV": 0.0, "rev-vdW-DF2_prefactor_over_the_top_at_300_°C_per_s": "2.4e+12", "log10_rate_constant_per_s": {"rev-vdW-DF2": [8.4, 9.1, 9.6], "r²SCAN+rVV10": [8.9, 9.5, 9.9], "optB88-vdW": [8.0, 8.7, 9.3], "RPBE": [6.9, 7.9, 8.5], "range": [2.0, 1.6, 1.4], "range_without_RPBE": [0.9, 0.8, 0.6]}}}, "in_rev-vdW-DF2": {"apart": {"SiFN(CH3)2*": "N to 1 Mo; Si to 2 Mo and 1 Si", "SiN(CH3)2*": "N to 1 Si; Si to 3 Mo and 2 Si", "F*": "F to 1 Si"}, "along_the_path": {"before": {"eV_against_the_top_on_the_structures_mesh": -0.48, "parting_Si10–F11_Å": 1.64, "bonded": "N to 1 Si; Si to 1 Mo and 1 Si"}, "top": {"eV_against_the_top_on_the_structures_mesh": 0.0, "parting_Si10–F11_Å": 2.02, "bonded": "N to 1 Si; Si to 3 Mo and 2 Si; F to 1 Si"}, "after": {"eV_against_the_top_on_the_structures_mesh": -0.39, "parting_Si10–F11_Å": 3.2, "bonded": "N to 1 Si; Si to 3 Mo and 2 Si; F to 1 Si"}}, "at_the_top": {"bonds_to_the_slab_Å": {"N5–Si(s)": [2.01], "Si10–Mo(s)": [2.39, 2.63, 2.93], "Si10–Si(s)": [2.61, 2.63], "F11–Si(s)": [1.87]}, "own_bonds_Å": {"C1–N5": 1.48, "N5–C6": 1.48, "N5–Si10": 1.87, "Si10–F11": 2.02}, "bader_charge_e": -0.84, "bader_charges_e": {"C1": 0.3, "N5": -1.51, "C6": 0.28, "Si10": 0.82, "F11": -0.9}, "work_function_eV": {"clean": 4.7, "with_it": 4.05}, "d_band_centre_of_the_bonded_atoms_when_clean_eV": -0.36, "largest_move_of_a_slab_atom_Å": 0.1, "wavenumbers_cm-1": "147i 75 123 138 179 196 206 222 224 271 306 379 405 415 567 878 1008 1071 1104 1138 1207 1380 1406 1419 1425 1440 1444 2921 2926 2997 3007 3008 3009", "structure_Å": "C1 0.00 0.00 2.72; H2 0.48 0.45 3.60; H3 -0.79 -0.70 3.04; H4 0.76 -0.55 2.15; N5 -0.61 1.05 1.87; C6 -1.68 1.76 2.61; H7 -2.13 2.53 1.97; H8 -2.47 1.04 2.89; H9 -1.27 2.23 3.52; Si10 0.51 2.16 0.87; F11 2.19 1.43 1.73; Si(s) -1.20 0.32 0.09; Mo(s) 0.86 1.07 -1.49; Mo(s) -1.15 2.50 -1.52; Mo(s) 1.30 3.87 -0.59; Si(s) 2.97 1.84 0.08"}}, "run_times": ["a search for a fragment's poses with the learned potential PET-MAD (83 atoms): 637 s on 16 vCPUs (AMD EPYC).", "a search for a step's saddles with the learned potential PET-MAD (83 atoms): 490 s on 16 vCPUs (AMD EPYC).", "rev-vdW-DF2 search for a saddle and its ends in our DFT code, with the learned potential PET-MAD choosing the steps (83 atoms): 763 s on 16 vCPUs (AMD EPYC).", "rev-vdW-DF2 relaxation of a slab in our DFT code (72 atoms): 31 s on 16 vCPUs (AMD EPYC).", "rev-vdW-DF2 single point on a slab in our DFT code, with a search for lower electronic states, 3 runs (72 to 83 atoms): 15 to 355 s each on 16 vCPUs (AMD EPYC).", "r²SCAN+rVV10 single point on a slab in our DFT code, with a search for lower electronic states, 2 runs (72 to 83 atoms): 108 to 150 s each on 16 vCPUs (AMD EPYC).", "optB88-vdW single point on a slab in our DFT code, with a search for lower electronic states, 2 runs (72 to 83 atoms): 43 to 48 s each on 16 vCPUs (AMD EPYC).", "RPBE single point on a slab in our DFT code, with a search for lower electronic states, 2 runs (72 to 83 atoms): 35 to 66 s each on 16 vCPUs (AMD EPYC).", "searches for saddles and their ends with a learned potential, and not DFT (83 atoms): 31 s on one shared H100.", "rev-vdW-DF2 force constants of an adsorbate by finite differences in our DFT code, 2 runs (83 atoms): 491 to 554 s each on 16 vCPUs (AMD EPYC)."]}